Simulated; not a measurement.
{"formula": "Sr2CoNbO6", "space_group": "Fm-3m", "property": "lattice thermal conductivity", "of": {"temperature_K": 600}, "method": {"name": "the phonons' Boltzmann equation with three-phonon, four-phonon and isotope scattering, and wave-like tunnelling between branches, on forces from r²SCAN+U", "program": "The DFT code, phono3py 4.13 and FourPhonon 1.3, with our own scripts for the force constants", "known_error": "In our test of r²SCAN near 300 K on 7 crystals with such strongly damped phonons, it was typically a factor of 1.4 from the measured value, and mostly too low. Our tests had no runs at half the displacements."}, "notes": ["The crystal is taken as perfectly ordered, and any mixing of its elements on one kind of site, as in a solid solution, would usually lower the conductivity, and greatly if their masses differ widely.", "The conductivity is a mean over directions, for the perfect lattice as it is at 0 K, whether or not that survives to this temperature.", "The force constants were fitted to the forces in 52 randomly displaced supercells, with Born charges found by perturbation theory with r²SCAN+U.", "The strongest bonds set the cubic forces' share, which says little of a loosely held atom.", "The carriers' medians are weighted by the heat that each mode carries, and that of the free path needn't be the product of the other two. These medians follow whichever modes still carry the heat, so more scattering can raise them.", "Branches are counted from the lowest at each wavevector.", "The phonons' mesh has 729 wavevectors, and a listed mode's share of the heat is that of all its equivalent wavevectors together. The modes nearest Γ also stand for the longer waves that the mesh misses, so their shares, and those of the lowest frequencies, depend on the mesh. The four-phonon rates are sampled at random, so the lifetime and share of a mode that is scattered mostly that way can be far off.", "Tunnelling between branches is in the conductivity, and is left out of the shares of the heat and of the medians.", "Wavevectors q are in the reciprocal axes of the conventional cell.", "The remaining notes are on the crystal's structure and ground state.", "In a compound of low-spin Fe, Co or Ni without moments, the gap in r²SCAN+U can be too wide as well as too narrow."], "caution": "Some of these results are doubtful; see the notes after them.", "structure": {"cell": {"a": 7.771}, "sites": [["Sr", "8c", 0.25, 0.25, 0.25], ["Co", "4a", 0, 0, 0], ["Nb", "4b", 0.5, 0.5, 0.5], ["O", "24e", 0.2462, 0, 0]], "relaxed_in": "r²SCAN+U (U = 2.3 eV on Co)", "starting_structure": "a calculated one from the Alexandria database"}, "values": {"conductivity_W_per_m_K": 4.1, "isotopically_pure_conductivity_W_per_m_K": 4.1, "conductivity_in_100_nm_grains_W_per_m_K": 3.8, "frequency_below_which_heat_is_carried_in_100_nm_grains_cm-1": {"50%": 147, "90%": 398}, "percent_of_heat_by_the_lowest_three_branches_in_100_nm_grains": 27, "lattice_thermal_diffusivity_mm2_per_s": 1.3, "isochoric_heat_capacity_MJ_per_m3_K": 3.28, "heat_carriers": {"median_free_path_nm": 2.5, "median_speed_km_per_s": 3.8, "median_lifetime_ps": 0.71, "percent_of_heat_capacity_that_carries_half_the_heat": 4.9}, "frequency_below_which_heat_is_carried_cm-1": {"50%": 135, "90%": 389}, "percent_of_heat_by_frequency_cm-1": {"0 to 50": 10, "50 to 100": 24, "100 to 150": 21, "150 to 200": 15, "200 to 250": 7, "250 to 300": 5, "300 to 350": 3, "350 to 400": 6, "400 to 450": 3, "450 to 500": 2, "over 500": 4}, "percent_of_heat_by_branch": {"1": 11, "2": 12, "3": 7, "4": 14, "5": 2, "6": 7, "7 to 30": 48}, "modes_that_carry_the_most_heat": [{"branch": 4, "at": "q = (1/3, 1/9, 1/9)", "equivalent_wavevectors": 24, "frequency_cm-1": 109, "speed_km_per_s": 5.7, "lifetime_ps": 4.5, "percent_of_heat": 6.5}, {"branch": 3, "at": "q = (1/9, 1/9, 1/9)", "equivalent_wavevectors": 8, "frequency_cm-1": 59, "speed_km_per_s": 7.0, "lifetime_ps": 3.3, "percent_of_heat": 3.3}, {"branch": 4, "at": "q = (2/9, 0, 0)", "equivalent_wavevectors": 6, "frequency_cm-1": 69, "speed_km_per_s": 7.0, "lifetime_ps": 4.5, "percent_of_heat": 3.2}, {"branch": 2, "at": "q = (1/9, 1/9, 1/9)", "equivalent_wavevectors": 8, "frequency_cm-1": 36, "speed_km_per_s": 4.1, "lifetime_ps": 8.1, "percent_of_heat": 3.0}, {"branch": 1, "at": "q = (1/9, 1/9, 1/9)", "equivalent_wavevectors": 8, "frequency_cm-1": 36, "speed_km_per_s": 4.1, "lifetime_ps": 8.1, "percent_of_heat": 3.0}, {"branch": 1, "at": "q = (2/9, 0, 0)", "equivalent_wavevectors": 6, "frequency_cm-1": 40, "speed_km_per_s": 3.9, "lifetime_ps": 9.7, "percent_of_heat": 2.2}, {"branch": 2, "at": "q = (2/9, 0, 0)", "equivalent_wavevectors": 6, "frequency_cm-1": 40, "speed_km_per_s": 3.9, "lifetime_ps": 9.7, "percent_of_heat": 2.2}, {"branch": 4, "at": "q = (2/9, 2/9, 0)", "equivalent_wavevectors": 12, "frequency_cm-1": 94, "speed_km_per_s": 6.2, "lifetime_ps": 2.3, "percent_of_heat": 2.1}], "heat_capacity_weighted_anharmonic_linewidth_percent_of_frequency": 4.6, "cubic_forces_at_classical_thermal_displacements_percent_of_harmonic": 18, "four_phonon_percent_of_heat_carrying_phonons_scattering": 26, "tunnelling_percent_of_conductivity": 18}, "ground_state": {"method": "r²SCAN+U", "program": "dft", "energy_above_hull_meV_per_atom": 0, "magnetic_order": "none"}, "notes_on_the_results": {"notes": ["Each supercell was also run at half its displacements. The harmonic constants were fitted to the combination of both sets of forces in which the quartic ones cancel.", "The conductivity would be 39% higher without four-phonon scattering, and 2% lower in the relaxation-time approximation.", "Our own correction for the longest sound waves, which phono3py's mesh samples poorly, gives 7% of the conductivity.", "The grains' walls are taken to scatter every phonon. The conductivity in grains includes 0.73 W/(m K) of tunnelling, which was calculated again with the walls' scattering added to the modes' widths.", "Tunnelling isn't calculated again for the mean values without four-phonon scattering and with one isotope of each element, but is held at 0.73 W/(m K).", "By the fitted force constants, the lowest optical mode at Γ is 41 cm⁻¹, with 100% of its kinetic energy on O; and the lowest mode of the waves that double the cell, at X, is 86 cm⁻¹, moving the atoms mostly across the wavevector, with 100% of its kinetic energy on O. A mode can be low because its atoms are heavy, so these shares needn't show which atom is held most loosely.", "At 600 K its phonons are strongly damped. Heat then also shifts their frequencies, which is left out, and can change the value by a third or more.", "A separate calculation of its harmonic spectrum, by frozen waves, found no imaginary mode at its own wavevectors."]}, "run_times": {"this_property": ["Drawing of randomly displaced supercells: 1 s on 4 vCPUs (AMD EPYC).", "r²SCAN+U single point, 54 runs: from 11 s (30 atoms, 12 k-points) to 39 s (50 atoms, 9 k-points) on 4 vCPUs (AMD EPYC), summing to 20 min.", "r²SCAN+U single point, 2 runs (50 atoms, 12 k-points): 13 s each on 16 vCPUs (AMD EPYC).", "r²SCAN+U DFPT permittivity and Born charges with their ground state (10 atoms, 5×5×5 k-mesh, further k-points of its own for the field's response): 46 s on 4 vCPUs (AMD EPYC).", "r²SCAN+U single point, 52 runs: from 17 s (30 atoms, 12 k-points) to 50 s (50 atoms, 9 k-points) on 4 vCPUs (Intel Xeon), summing to 26 min.", "phono3py and FourPhonon, phonon Boltzmann transport with three-phonon scattering and randomly sampled four-phonon processes, after a fit of force constants to given forces (10 atoms, 729 three-phonon q-points): 73 s on 16 vCPUs (AMD EPYC).", "Together these used 3.5 vCPU-hours."]}}